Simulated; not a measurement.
{"formula": "CrNi12Ge3", "space_group": "P4/mmm", "property": "orbital make-up of the electronic states", "method": {"name": "r²SCAN, with Löwdin's projections of the states", "program": "our DFT code", "known_error": "In our tests on 61 crystals, our DFT code and VASP agreed within 0.05 eV on a centre and 1 point on a share nine times in ten, but another choice of orbitals often changes a share by 10 to 60% of itself, and typically moves a centre by 0.1 eV, or by 0.3 for an early metal's d and 0.7 for a metal's p."}, "notes": ["Our DFT code projects the states on free atoms' orbitals, made orthogonal by Löwdin's method, and our own script averages over energy, so counts and shares are approximate.", "A shell's centre is the mean energy of the middle 80% of its filled states, over all its element's atoms, and its marks are the means around their 10% and 90% points. Its count includes its share of the bonds, so a formally empty shell has one too.", "Energies are from the Fermi level, and states are counted down to −12 eV, or −17 for Cr 3d, Ge 4s and Ge 4p. A shell may have gaps between its marks, so its centre is a mean and needn't be a level. Weight in a distant band can pull a mark far out, and the centre too.", "Densities of states are of both spins, and are converged to about 5%, except beside narrow peaks and in dips. Those at the Fermi level are averaged over about 0.1 eV, so beside a steep edge they take in its tail.", "The rest of the states lies in shells that aren't named, such as most elements' outer s, or in no orbital, as between the atoms. Most metals' empty p shells aren't projected on, so their neighbours' counts and shares take in part of that weight.", "The remaining notes are on the crystal's structure and ground state.", "r²SCAN puts the magnetic metals Cr, Fe and Co too low in energy beside many of their compounds, so one that has been made can seem unstable, most of all where that element is among its competing phases.", "r²SCAN can give a metal moments that are too large, or that the real one lacks, and can choose the wrong order."], "caution": "The crystal's structure or ground state is in some doubt; see the notes after the results.", "structure": {"cell": {"a": 3.532, "c": 14.103}, "sites": [["Cr", "1a", 0, 0, 0], ["Ni", "1c", 0.5, 0.5, 0], ["Ni", "1d", 0.5, 0.5, 0.5], ["Ni", "2h", 0.5, 0.5, 0.2497], ["Ni", "4i", 0, 0.5, 0.1238], ["Ni", "4i", 0, 0.5, 0.3745], ["Ge", "1b", 0, 0, 0.5], ["Ge", "2g", 0, 0, 0.2498]], "relaxed_in": "r²SCAN", "starting_structure": "a calculated one from the Alexandria database"}, "values": {"filled_shells": {"Cr 3d": {"electrons_per_atom": 5.1, "centre_eV": -2.55, "lower_mark_eV": -4.6, "upper_mark_eV": -0.5}, "Ni 3d": {"electrons_per_atom": 8.9, "centre_eV": -2.05, "lower_mark_eV": -4.0, "upper_mark_eV": -0.6}, "Ge 4s": {"electrons_per_atom": 1.5, "centre_eV": -9.89, "lower_mark_eV": -11.8, "upper_mark_eV": -3.6}, "Ge 4p": {"electrons_per_atom": 3.1, "centre_eV": -4.99, "lower_mark_eV": -7.4, "upper_mark_eV": -2.3}}, "states_at_the_fermi_level_per_eV_per_atom": 0.59, "mean_states_per_eV_per_atom_in_ranges_from_the_fermi_level": {"−1.5 to 0 eV": 1.91, "−0.3 to 0 eV": 1.16, "0 to 0.3 eV": 0.54, "0 to 1.5 eV": 0.54}, "shares_at_the_fermi_level_percent": {"Ni 3d": 83, "Cr 3d": 10, "Ge 4p": 3, "Ge 4s": 1, "the rest": 3}, "states_at_the_fermi_level_per_eV_per_atom_of_its_element": {"Cr 3d": 0.94, "Ni 3d": 0.66, "Ge 4s": 0.018, "Ge 4p": 0.099}}, "ground_state": {"method": "r²SCAN", "program": "our DFT code", "energy_above_hull_meV_per_atom": 14, "magnetic_order": "ferromagnetic", "kind_of_order_is_decided_in_this_method": false}, "notes_on_the_results": {"notes": ["Within 1.5 eV of the Fermi level the density of states, per eV and atom and averaged over about 0.1 eV, is highest (3.22) at −1.25 eV. It stays above half of that from −1.78 to −0.73 eV, which reaches beyond those 1.5 eV. Within 1.5 eV of the Fermi level it is lowest (0.45) at +0.10 eV.", "The remaining notes are on the crystal's structure and ground state.", "The magnetic order is undecided, since the lowest states are too close to rank with confidence."]}, "run_times": {"this_property": ["Our DFT code, r²SCAN single point with density of states (16 atoms, 300 k-points, 1,805-point k-mesh for the density of states, spin-polarised): 88 s on 16 vCPUs (AMD EPYC)."]}}